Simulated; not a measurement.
{"formula": "BiHP4O12", "space_group": "P-1", "property": "band gap", "method": {"name": "HSE06, without phonons or spin–orbit coupling, but for the values that name the coupling", "program": "dft", "known_error": "In our tests on 56 compounds of Tl, Pb or Bi, HSE06 without spin–orbit coupling missed the measured gap by 0.5 eV on average, and was usually too wide."}, "notes": ["HSE06's band edges were sought on its k-mesh, at points where the ground state's bands lie at or near their edges, and where its own levels pointed to a narrower gap. So a place that symmetry doesn't fix is usually taken from those bands, and is only rough.", "The change that spin–orbit coupling makes to the gap is from HSE06 made self-consistent with it.", "In our tests on 16 gaps under 4 eV, HSE06 with the coupling was 0.2 eV narrower than measured on average, and it can be 1 eV narrower in an ionic crystal.", "Coordinates of k are in the reciprocal axes of the conventional cell."], "structure": {"cell": {"a": 7.106, "b": 8.645, "c": 8.877, "alpha": 98.75, "beta": 112.02, "gamma": 107.86}, "sites": [["Bi", "2i", 0.0966, 0.2636, 0.261], ["H", "2i", 0.482, 0.8579, 0.7583], ["P", "2i", 0.0795, 0.3855, 0.6599], ["P", "2i", 0.2073, 0.1921, 0.893], ["P", "2i", 0.3884, 0.7104, 0.42], ["P", "2i", 0.4304, 0.8708, 0.1591], ["O", "2i", 0.0416, 0.0305, 0.7563], ["O", "2i", 0.1125, 0.5678, 0.696], ["O", "2i", 0.1734, 0.3156, 0.5547], ["O", "2i", 0.1709, 0.3526, 0.8421], ["O", "2i", 0.1793, 0.7372, 0.4252], ["O", "2i", 0.1927, 0.8009, 0.0421], ["O", "2i", 0.2414, 0.2122, 0.0716], ["O", "2i", 0.3226, 0.5407, 0.3012], ["O", "2i", 0.4331, 0.9385, 0.8092], ["O", "2i", 0.4429, 0.2393, 0.3985], ["O", "2i", 0.4494, 0.2286, 0.9026], ["O", "2i", 0.4783, 0.8585, 0.3452]], "relaxed_in": "r²SCAN", "starting_structure": "a measured one from the Crystallography Open Database"}, "values": {"band_gap_eV": 6.69, "gap_type": "indirect, but nearly direct", "valence_top_at": "zone-boundary point k = (0.5, −0.5, 0)", "conduction_bottom_at": "near k = (0.21, 0.1, 0.15)", "least_direct_gap_eV": 6.72, "least_direct_gap_at": "near k = (0.24, 0.1, 0.13)", "band_gap_with_spin_orbit_eV": 5.54, "gap_type_with_spin_orbit": "indirect", "least_direct_gap_with_spin_orbit_eV": 5.58}, "ground_state": {"method": "r²SCAN", "program": "dft", "energy_above_hull_meV_per_atom": 0, "band_gap_eV": 5.77, "band_gap_with_spin_orbit_eV": 4.66, "magnetic_order": "none"}, "run_times": {"this_property": ["HSE06 single point with band energies, 2 runs (36 atoms, 12 k-points): 44 s (bands at 4 k-points) and 45 s (bands at 8 k-points) on 16 vCPUs (AMD EPYC).", "HSE06+SOC single point with band energies (36 atoms, 12 k-points, bands at 4 k-points): 3.2 min on 32 vCPUs (AMD EPYC).", "Together these used 2.1 vCPU-hours."]}}